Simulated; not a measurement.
{"material": "amorphous Ta₇₆Nb₂₄ oxide", "family": "optical oxide films and glasses", "design": {"base": "Ta", "second": "Nb", "second_percent": 24, "third": null, "third_percent": 0, "fourth": null, "fourth_percent": 0}, "nominal_atomic_percent": {"Nb": 6.86, "O": 71.43, "Ta": 21.71}, "method": "One cell of this glass, which learned potentials quenched from the melt and DFT then relaxed. One cell's values scatter about the glass's. Springs kept the hot anions from pairing. So fast a quench leaves more disorder than a real glass has, and the composition may really crystallise or unmix. VASP then calculated the cells in r²SCAN+rVV10 at one k-point, without spin. A cell counts as relaxed if no force is over 0.15 eV/Å. A learned potential proposes how the ions follow a strain or a field, and directions in which it slides are pinned. That can leave one cell's modulus a fifth too high. The moduli are Voigt's averages, an upper bound. Neighbours are counted within 1.32 times the cation's usual distance to its three nearest anions, and their means are over the cations. The mean bond length averages each kind of bond's median. The formation energy is from the elements' crystals and molecules, whose runs had their own cutoff and k-meshes, with no correction. The electrons' responses are plain r²SCAN's. The spectrum is of independent electrons on a finer mesh, with the empty bands raised by HSE06's shift. Tauc's line is fitted where α is 30,000 to 200,000 per cm, and no gap is given where it ends well below the cells' lowest transitions. The index is at 633 nm, from ε∞ in a finite field, with that spectrum's dispersion.", "check_against_measurements": {"summary": "Against measurements on dense films and bulk glasses of oxides and oxynitrides, this method's mean error, and its root-mean-square error in a change, were: density 1% low and 5% (45 cases); Young's modulus 18% low and 21% (29 cases); index 1% high and 3% (34 cases); dielectric constant κ 3% low and 37% (76 cases); Tauc gap 13% low and 23% (31 cases, and 1 with no value). Over amorphous materials of all sorts, they were 1% high and 2% for 50 bond lengths, and 1% high and 13% for 53 coordination numbers. No formation energy or thermal conductivity was compared.", "properties": {"density": {"bar": "met", "least_change_taken_as_resolved": "12%"}, "Young's modulus": {"bar": "missed, with an error in a change of 21% (23% among films), against a bar of 11% and 64% for predicting no change", "least_change_taken_as_resolved": "26%"}, "refractive index": {"bar": "missed, with an error in a change of 4.1% among films, against a bar of 3.5% and 19% for predicting no change", "least_change_taken_as_resolved": "7%"}, "dielectric constant κ": {"bar": "missed, with an error in a change of 37% (45% among films), against a bar of 15% and 90% for predicting no change", "least_change_taken_as_resolved": "57%"}, "Tauc gap": {"bar": "missed, with an error in a change of 23%, against a bar of 9% and 39% for predicting no change", "least_change_taken_as_resolved": "26%"}, "mean bond length": {"bar": "missed, with an error in a change of 2.7% among films, against a bar of 2% and 22% for predicting no change", "least_change_taken_as_resolved": "4%"}, "mean coordination number": {"bar": "missed, with an error in a change of 13% (15% among films), against a bar of 10% and 69% for predicting no change", "least_change_taken_as_resolved": "17%"}}}, "atoms_in_the_cell": {"Nb": 7, "O": 70, "Ta": 21}, "density_g_per_cm3": 6.703, "youngs_modulus_gpa": 107.415, "mean_coordination": 5.714, "mean_bond_length_angstrom": 1.971, "formation_energy_ev_per_atom": -2.994, "static_dielectric_constant": 22.429, "refractive_index": 2.156, "tauc_gap_ev": 4.165, "bulk_modulus_gpa": 80.913, "shear_modulus_gpa": 42.0, "electronic_dielectric_constant": 4.432, "hse06_gap_between_levels_at_gamma_ev": 4.347, "failures": [], "structure_from_the_learned_potential": {"cubic_cell_side_angstrom": 11.173, "positions_angstrom": {"Nb": [[2.471, 8.939, 5.222], [8.768, 6.272, 2.729], [1.832, 0.922, 6.506], [5.454, 8.699, 6.282], [6.479, 3.701, 4.062], [5.24, 2.708, 7.512], [6.129, 10.42, 10.709]], "O": [[2.065, 11.162, 10.935], [3.654, 0.887, 1.965], [11.099, 1.99, 10.834], [0.421, 5.951, 2.564], [4.228, 10.173, 5.34], [5.817, 10.786, 3.415], [9.51, 1.06, 8.419], [6.612, 3.544, 2.11], [1.692, 7.804, 3.775], [5.812, 7.173, 7.516], [9.076, 9.601, 7.761], [6.334, 2.801, 10.94], [4.162, 3.724, 0.896], [6.696, 1.568, 7.724], [2.093, 4.825, 0.224], [5.51, 3.449, 5.867], [5.192, 2.151, 3.448], [7.403, 9.577, 0.887], [4.569, 11.004, 9.714], [7.421, 10.881, 9.565], [9.148, 5.315, 1.124], [9.968, 7.889, 2.191], [5.027, 8.88, 1.56], [0.358, 9.107, 8.932], [0.183, 1.642, 5.987], [7.915, 2.751, 4.849], [3.646, 8.614, 7.07], [10.318, 6.667, 8.5], [10.763, 3.72, 7.695], [0.656, 5.643, 6.337], [3.454, 2.364, 10.161], [1.32, 8.289, 6.454], [7.874, 7.696, 9.186], [11.013, 4.598, 10.045], [8.829, 3.261, 9.737], [4.987, 4.104, 8.737], [7.73, 5.092, 3.803], [2.345, 10.694, 7.953], [3.087, 8.631, 9.987], [2.371, 8.812, 1.206], [7.033, 5.439, 10.312], [6.497, 9.986, 7.051], [3.659, 1.684, 7.569], [5.915, 0.593, 0.77], [3.967, 7.523, 4.85], [3.483, 6.593, 1.82], [5.607, 8.404, 10.354], [8.745, 0.544, 5.942], [0.116, 3.591, 1.792], [6.377, 8.46, 4.644], [1.45, 10.593, 5.537], [1.189, 1.625, 8.504], [4.387, 6.199, 10.42], [5.05, 5.106, 3.856], [9.639, 8.819, 10.851], [0.59, 7.005, 0.332], [0.256, 9.773, 1.929], [10.524, 3.726, 4.619], [9.889, 1.288, 3.361], [3.039, 1.464, 5.078], [1.803, 6.787, 8.578], [8.806, 2.72, 1.205], [2.764, 10.262, 3.386], [9.881, 6.418, 4.356], [2.199, 4.371, 8.846], [7.309, 7.322, 2.382], [0.962, 1.064, 2.152], [2.188, 5.024, 4.207], [8.398, 9.791, 3.104], [9.638, 0.196, 0.879]], "Ta": [[9.766, 8.387, 9.033], [2.104, 8.599, 8.36], [8.056, 0.046, 7.617], [5.239, 2.344, 1.398], [0.318, 5.083, 0.64], [9.68, 1.962, 4.996], [7.842, 3.85, 11.151], [0.78, 7.861, 2.009], [9.326, 9.652, 1.377], [0.545, 5.344, 8.247], [6.64, 9.184, 2.847], [3.519, 4.324, 10.194], [3.938, 7.86, 0.379], [2.015, 10.853, 1.653], [6.262, 6.879, 9.364], [10.579, 2.432, 9.069], [3.564, 6.13, 3.652], [2.885, 0.74, 9.426], [4.138, 0.422, 3.885], [10.461, 1.895, 1.463], [0.238, 5.323, 4.548]]}}, "structure_relaxed_by_dft": {"cubic_cell_side_angstrom": 11.133, "positions_angstrom": {"Nb": [[2.484, 8.917, 5.194], [8.773, 6.264, 2.73], [1.825, 0.947, 6.487], [5.44, 8.632, 6.259], [6.436, 3.693, 4.024], [5.225, 2.735, 7.505], [6.099, 10.361, 10.688]], "O": [[2.026, 0.014, 10.905], [3.651, 0.877, 1.954], [11.088, 2.017, 10.821], [0.383, 5.933, 2.539], [4.234, 10.144, 5.323], [5.831, 10.78, 3.424], [9.45, 1.058, 8.414], [6.57, 3.549, 2.05], [1.734, 7.723, 3.742], [5.778, 7.106, 7.467], [9.041, 9.554, 7.725], [6.26, 2.776, 10.86], [4.114, 3.758, 0.915], [6.664, 1.571, 7.712], [2.047, 4.814, 0.188], [5.494, 3.455, 5.852], [5.177, 2.157, 3.413], [7.388, 9.536, 0.893], [4.539, 10.939, 9.703], [7.396, 10.807, 9.538], [9.15, 5.305, 1.113], [9.948, 7.886, 2.198], [5.02, 8.916, 1.519], [0.346, 9.067, 8.916], [0.184, 1.645, 5.966], [7.861, 2.728, 4.815], [3.62, 8.587, 7.031], [10.3, 6.629, 8.432], [10.687, 3.693, 7.64], [0.712, 5.596, 6.297], [3.5, 2.355, 10.139], [1.289, 8.282, 6.408], [7.85, 7.574, 9.124], [10.966, 4.556, 9.979], [8.78, 3.252, 9.747], [4.999, 4.171, 8.707], [7.718, 5.055, 3.754], [2.339, 10.658, 7.923], [3.071, 8.61, 9.948], [2.367, 8.797, 1.2], [6.976, 5.422, 10.392], [6.464, 9.934, 7.043], [3.652, 1.695, 7.56], [5.917, 0.589, 0.782], [3.973, 7.486, 4.857], [3.482, 6.59, 1.8], [5.602, 8.336, 10.297], [8.701, 0.518, 5.924], [0.134, 3.587, 1.821], [6.358, 8.43, 4.618], [1.466, 10.574, 5.512], [1.188, 1.623, 8.499], [4.344, 6.183, 10.378], [5.03, 5.097, 3.821], [9.588, 8.763, 10.809], [0.568, 6.98, 0.314], [0.264, 9.746, 1.913], [10.456, 3.707, 4.593], [9.84, 1.253, 3.353], [3.048, 1.489, 5.07], [1.815, 6.753, 8.534], [8.779, 2.707, 1.254], [2.775, 10.215, 3.387], [9.859, 6.422, 4.365], [2.2, 4.32, 8.792], [7.307, 7.309, 2.383], [0.981, 1.077, 2.193], [2.175, 4.962, 4.145], [8.398, 9.79, 3.101], [9.632, 0.21, 0.829]], "Ta": [[9.705, 8.329, 8.99], [2.074, 8.574, 8.315], [7.999, 0.037, 7.605], [5.18, 2.329, 1.362], [0.261, 5.057, 0.632], [9.618, 1.939, 4.986], [7.771, 3.812, 0.041], [0.786, 7.832, 1.99], [9.312, 9.633, 1.362], [0.561, 5.298, 8.202], [6.64, 9.182, 2.833], [3.507, 4.321, 10.174], [3.932, 7.853, 0.358], [2.016, 10.82, 1.651], [6.214, 6.785, 9.322], [10.517, 2.44, 9.06], [3.53, 6.12, 3.63], [2.868, 0.747, 9.391], [4.138, 0.43, 3.89], [10.443, 1.88, 1.49], [0.241, 5.287, 4.521]]}}, "run_times": ["melt and quench on the learned potential PET-MAD-S 1.6 (with VASP's single points, to correct its pressure), 6 runs (98 atoms): 5,061 to 9,386 s each on 4 vCPUs (AMD EPYC, Intel Xeon).", "r²SCAN+rVV10 relaxation in VASP, 6 runs (98 atoms): 424 to 1,188 s each on 16 vCPUs (AMD EPYC, Intel Xeon).", "r²SCAN response to a field in VASP, 4 runs (98 atoms): 1,838 to 2,974 s each on 16 vCPUs (AMD EPYC, Intel Xeon).", "r²SCAN+rVV10 force constants in VASP, 4 runs (98 atoms): 583 to 805 s each on 16 vCPUs (AMD EPYC).", "r²SCAN+rVV10 elastic constants in VASP, 6 runs (98 atoms): 1,025 to 1,650 s each on 16 vCPUs (AMD EPYC, Intel Xeon).", "HSE06 levels in VASP, 4 runs (98 atoms): 252 to 309 s each on 16 vCPUs (AMD EPYC, Intel Xeon).", "r²SCAN optical spectrum in VASP, 4 runs (98 atoms): 658 to 973 s each on 16 vCPUs (AMD EPYC, Intel Xeon).", "r²SCAN response to a field in VASP (again, by damped steps, as the Born charges had missed their sum rule) (98 atoms): 5,507 s on 16 vCPUs (AMD EPYC)."]}